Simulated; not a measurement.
{"material": "amorphous SiO₂/largely crystalline HfO₂ with an oxide layer of 75% V and 25% Y", "family": "dipole layers between amorphous silica and largely crystalline hafnia", "design": {"dopant": "V", "codopant": "Y", "share": 25}, "added_cations_1e14_per_cm2": {"V": 5.44, "Y": 1.81}, "method": "Learned potentials made this structure. NEP89 quenched the two films, and PET-MAD relaxed them, and then, with every mass set to 25 u, melted the middle of the stack at 5000 K, held it at 3200 K for 4.5 ps, cooled it to 1400 K in 9 ps and then to 100 K, and relaxed it. r²SCAN at 500 eV (PAW, Γ point, dipole correction) then relaxed it for up to 12 steps, towards 0.12 eV/Å. Atoms tagged 0 stayed where the potentials put them, and those tagged 2 moved as one body. The undoped stacks' and crystalline oxides' values were calculated beforehand in the DFT code, with the same PAW files. A threshold shift is the vacuum step of a blank, which is the same stack with a layer of HfO₂, less this stack's.", "check_against_measurements": "This method missed its check: for six elements, differences between mean shifts were 0.32 V off, where 0.25 was allowed and predicting no change gives 0.44. That supports a large change's direction, and not its size. The other quantities are unchecked. No measured shift was compared for V. Measured with Y alone, in other stacks: −0.14 V for 0.1 nm of its oxide, and −0.22 V for 0.7 nm (Zheng et al., IEEE Transactions on Electron Devices, 2022).", "limits": "There is no silicon channel, gate metal or fixed charge, and the layer was put at the interface by hand. The potentials have no explicit long-range electrostatics. PET-MAD's energies favour large dipoles more than r²SCAN's do, so it probably exaggerates differences between layers. The slab's free faces can set its gap. The melt's height is fixed by an assumed volume for each oxide, which the added thickness mostly repeats.", "note": "This is one small glass. Its step scatters from glass to glass by 0.6 to 1.2 V, depending on the layer, so only the mean of many is a prediction. A state's shares are as the DFT code divides it among the atoms, and another division would give other shares.", "zero_of_the_shifts": "The blank only adds HfO₂ to HfO₂, which should shift nothing, yet its vacuum step lies 0.26 ± 0.05 V from that of the stack with no layer, for an unknown cause. So the zero of these shifts is unsure by about that much, and those from the blank were mostly more negative than the measured ones.", "threshold_shift_of_all_cells_V": {"mean": -0.318, "standard_error": 0.074, "cells": 126, "mean_from_the_stack_with_no_layer": -0.05}, "r2SCAN": {"vacuum_step_hafnia_less_silica_eV": -1.795, "slab_gap_eV": 2.477, "highest_filled_state_shares": {"O": 0.93, "Si": 0.0, "Hf": 0.06, "Y": 0.0, "V": 0.0}, "lowest_empty_state_shares": {"O": 0.23, "Si": 0.0, "Hf": 0.02, "Y": 0.0, "V": 0.75}, "threshold_shift_V": 0.118, "largest_force_left_eV_per_angstrom": 0.086, "dopants": {"V": {"effective_coordination_number": 3.83, "oxygen_bond_angstrom": 1.706, "share_of_its_oxygens_on_Si": 0.18, "share_of_its_oxygens_on_Hf": 0.36}, "Y": {"effective_coordination_number": 5.21, "oxygen_bond_angstrom": 2.241, "share_of_its_oxygens_on_Si": 0.17, "share_of_its_oxygens_on_Hf": 0.25}}, "Si_O_Si_bridges": 45, "oxygens_on_one_Si": 6, "O_O_bonds": 0}, "structure_from_the_learned_potentials": {"cell_angstrom": [10.5, 10.5, 30.0], "elements": "O O O O Si O O Si Si Si O O Si O O O O Si Si O O O O O Si Si O Si O O O O O Si Si Si O Si Si Si Si O O O O O O Si O O O O O O O O O O Si Si Si O O Si O O Si O O O Si O O O Hf O O Hf O O O Hf O O Hf O Hf Hf O O O O Hf Hf Hf O O O Hf Hf O O O O O O O Hf Hf Hf Hf O O Hf Hf O O O O Hf O O Hf Hf O Hf O Hf O O O Hf O O O O O O Hf O O O O O O O Y Y O V O V O O V O O O O O V O O O V V O O O O", "tags": "01001011111001110110111010011010100000000111001001101010000100000110111021211212122221222112111221122222221111111222111112112112121212122222121111111111111111111111111111", "positions_angstrom": [[6.782, 2.084, 7.517], [9.057, 8.382, 10.644], [2.41, 1.189, 8.315], [6.141, 0.869, 5.278], [0.656, 6.141, 12.365], [6.708, 7.78, 6.546], [4.852, 7.203, 12.442], [9.849, 0.804, 13.263], [10.276, 5.06, 9.807], [7.133, 10.203, 13.262], [3.282, 3.781, 12.54], [4.824, 8.987, 5.399], [7.979, 6.825, 6.964], [5.232, 2.235, 11.978], [4.587, 6.198, 9.867], [0.815, 5.904, 10.751], [10.348, 5.186, 8.199], [2.494, 0.439, 9.758], [8.262, 7.189, 9.878], [9.706, 1.882, 7.92], [1.52, 1.344, 10.672], [7.973, 8.824, 13.065], [8.828, 5.694, 10.179], [5.014, 4.557, 7.715], [5.285, 0.856, 11.149], [10.426, 5.354, 6.584], [1.465, 5.712, 6.132], [0.088, 2.057, 10.87], [2.086, 9.409, 9.387], [2.702, 5.34, 8.41], [10.447, 3.508, 10.217], [10.083, 3.88, 6.028], [0.153, 0.7, 14.661], [9.359, 0.531, 8.754], [7.016, 2.098, 5.905], [4.957, 0.007, 6.006], [5.346, 5.989, 5.456], [6.513, 0.741, 8.374], [1.21, 9.049, 8.038], [5.143, 7.518, 6.066], [9.977, 2.309, 6.374], [6.791, 7.15, 10.547], [10.232, 9.974, 12.421], [8.23, 0.898, 13.365], [9.336, 6.486, 6.089], [7.905, 10.429, 8.393], [3.867, 0.341, 10.596], [2.366, 6.455, 7.283], [0.948, 1.643, 6.039], [6.042, 10.293, 12.084], [6.171, 1.172, 9.855], [7.331, 5.355, 7.153], [10.221, 7.406, 12.749], [8.602, 1.874, 5.565], [4.064, 3.625, 10.028], [1.222, 7.476, 7.828], [6.362, 3.542, 5.504], [3.753, 7.246, 6.929], [2.174, 0.802, 6.719], [5.487, 6.425, 11.213], [5.979, 4.816, 6.434], [10.334, 9.829, 8.313], [5.356, 10.391, 7.603], [4.13, 4.898, 9.031], [1.809, 9.721, 6.69], [2.009, 6.208, 13.174], [4.597, 3.651, 11.572], [3.577, 0.885, 5.898], [9.457, 1.044, 10.274], [5.668, 4.85, 11.756], [9.361, 8.629, 12.214], [8.545, 7.534, 8.284], [7.631, 5.562, 22.896], [1.13, 2.197, 18.824], [2.379, 6.681, 23.192], [0.289, 9.872, 19.69], [6.046, 3.204, 16.057], [9.381, 1.429, 23.194], [5.548, 3.91, 20.332], [7.629, 8.088, 22.704], [2.68, 4.0, 20.329], [4.129, 4.097, 24.292], [4.121, 2.84, 22.709], [5.879, 8.053, 24.655], [2.379, 1.432, 23.194], [9.251, 3.462, 19.062], [5.881, 6.679, 23.187], [4.128, 9.346, 24.29], [2.382, 5.247, 24.722], [2.69, 9.323, 20.254], [7.79, 9.608, 19.052], [0.626, 8.087, 22.706], [7.467, 8.246, 20.598], [1.932, 0.453, 19.149], [4.056, 2.589, 20.617], [5.882, 5.245, 24.716], [0.627, 2.838, 22.711], [5.699, 9.369, 20.517], [5.936, 0.391, 19.171], [5.88, 1.43, 23.192], [9.38, 2.802, 24.664], [2.377, 8.054, 24.662], [5.879, 10.494, 24.719], [2.38, 10.496, 24.72], [4.129, 0.315, 22.9], [7.629, 2.837, 22.708], [0.47, 5.109, 19.907], [9.091, 5.494, 19.178], [7.642, 2.91, 20.507], [0.542, 3.082, 20.404], [4.134, 8.069, 20.649], [2.417, 6.836, 21.05], [8.953, 3.479, 15.053], [0.629, 9.343, 24.291], [7.63, 9.342, 24.289], [9.38, 10.492, 24.721], [6.9, 8.186, 16.236], [4.248, 6.77, 19.136], [5.944, 6.872, 21.074], [8.351, 8.375, 17.529], [9.395, 7.323, 20.769], [7.63, 0.313, 22.902], [2.513, 5.605, 19.188], [5.98, 5.498, 19.253], [9.379, 8.051, 24.658], [0.808, 8.177, 20.427], [7.764, 4.935, 20.528], [7.631, 4.096, 24.289], [5.959, 1.522, 21.058], [9.378, 5.245, 24.718], [4.031, 1.165, 19.156], [0.63, 4.094, 24.295], [2.233, 1.562, 21.084], [5.878, 2.805, 24.66], [7.423, 7.091, 18.969], [0.63, 0.311, 22.901], [0.632, 5.56, 22.902], [2.378, 2.804, 24.666], [9.382, 6.678, 23.189], [4.121, 8.09, 22.706], [9.371, 1.971, 21.111], [4.129, 5.564, 22.901], [1.563, 0.077, 17.158], [1.372, 7.321, 18.639], [5.523, 5.914, 15.672], [4.305, 8.593, 15.31], [8.047, 2.954, 17.058], [3.774, 6.709, 14.223], [4.474, 4.611, 17.977], [2.828, 3.227, 14.157], [6.348, 10.344, 14.677], [5.009, 4.482, 16.302], [1.894, 7.436, 15.878], [5.39, 10.146, 17.366], [0.063, 0.19, 16.338], [9.622, 6.817, 17.638], [1.784, 5.206, 17.326], [7.08, 1.93, 18.773], [3.57, 4.454, 15.187], [10.441, 5.676, 15.544], [5.645, 9.324, 15.893], [10.355, 2.118, 12.473], [1.159, 3.282, 14.709], [9.781, 9.157, 16.37], [10.266, 4.337, 14.539], [0.935, 6.607, 16.88], [9.495, 1.202, 17.064], [10.193, 4.881, 12.895], [7.365, 4.844, 17.919], [3.431, 1.809, 14.473]]}, "structure_after_r2SCAN": {"cell_angstrom": [10.5, 10.5, 30.0], "elements": "O O O O Si O O Si Si Si O O Si O O O O Si Si O O O O O Si Si O Si O O O O O Si Si Si O Si Si Si Si O O O O O O Si O O O O O O O O O O Si Si Si O O Si O O Si O O O Si O O O Hf O O Hf O O O Hf O O Hf O Hf Hf O O O O Hf Hf Hf O O O Hf Hf O O O O O O O Hf Hf Hf Hf O O Hf Hf O O O O Hf O O Hf Hf O Hf O Hf O O O Hf O O O O O O Hf O O O O O O O Y Y O V O V O O V O O O O O V O O O V V O O O O", "tags": "01001011111001110110111010011010100000000111001001101010000100000110111021211212122221222112111221122222221111111222111112112112121212122222121111111111111111111111111111", "positions_angstrom": [[6.782, 2.084, 7.517], [9.086, 8.378, 10.635], [2.41, 1.189, 8.315], [6.141, 0.869, 5.278], [0.711, 6.122, 12.377], [6.708, 7.78, 6.546], [4.916, 7.141, 12.47], [9.893, 0.781, 13.261], [10.319, 5.049, 9.809], [7.179, 10.174, 13.244], [3.323, 3.809, 12.574], [4.824, 8.987, 5.399], [7.979, 6.825, 6.964], [5.219, 2.208, 11.979], [4.596, 6.186, 9.882], [0.874, 5.867, 10.766], [10.348, 5.186, 8.199], [2.511, 0.426, 9.751], [8.295, 7.178, 9.877], [9.706, 1.882, 7.92], [1.544, 1.328, 10.673], [8.02, 8.797, 13.053], [8.883, 5.699, 10.201], [5.014, 4.557, 7.715], [5.3, 0.837, 11.146], [10.426, 5.354, 6.584], [1.465, 5.712, 6.132], [0.114, 2.043, 10.867], [2.096, 9.399, 9.381], [2.702, 5.34, 8.41], [10.487, 3.498, 10.219], [10.083, 3.88, 6.028], [0.16, 0.672, 14.681], [9.359, 0.531, 8.754], [7.016, 2.098, 5.905], [4.957, 0.007, 6.006], [5.346, 5.989, 5.456], [6.513, 0.741, 8.374], [1.21, 9.049, 8.038], [5.143, 7.518, 6.066], [9.977, 2.309, 6.374], [6.825, 7.116, 10.544], [10.28, 9.953, 12.422], [8.272, 0.869, 13.346], [9.336, 6.486, 6.089], [7.905, 10.429, 8.393], [3.884, 0.313, 10.593], [2.366, 6.455, 7.283], [0.948, 1.643, 6.039], [6.081, 10.28, 12.073], [6.176, 1.178, 9.855], [7.331, 5.355, 7.153], [10.27, 7.388, 12.731], [8.602, 1.874, 5.565], [4.052, 3.625, 10.034], [1.222, 7.476, 7.828], [6.362, 3.542, 5.504], [3.753, 7.246, 6.929], [2.174, 0.802, 6.719], [5.529, 6.385, 11.212], [5.979, 4.816, 6.434], [10.334, 9.829, 8.313], [5.356, 10.391, 7.603], [4.13, 4.898, 9.031], [1.809, 9.721, 6.69], [2.053, 6.208, 13.205], [4.609, 3.634, 11.569], [3.577, 0.885, 5.898], [9.471, 1.041, 10.277], [5.713, 4.806, 11.726], [9.408, 8.611, 12.202], [8.545, 7.534, 8.284], [7.685, 5.608, 22.983], [1.19, 2.236, 18.918], [2.434, 6.727, 23.28], [0.35, 9.915, 19.768], [6.081, 3.212, 16.152], [9.436, 1.475, 23.281], [5.603, 3.925, 20.404], [7.683, 8.134, 22.791], [2.749, 4.026, 20.413], [4.184, 4.143, 24.38], [4.175, 2.886, 22.797], [5.934, 8.099, 24.743], [2.433, 1.478, 23.281], [9.301, 3.507, 19.17], [5.936, 6.725, 23.275], [4.183, 9.392, 24.378], [2.436, 5.293, 24.81], [2.749, 9.352, 20.31], [7.854, 9.631, 19.128], [0.681, 8.133, 22.794], [7.512, 8.287, 20.68], [1.988, 0.486, 19.204], [4.114, 2.608, 20.703], [5.937, 5.291, 24.803], [0.682, 2.884, 22.799], [5.743, 9.395, 20.559], [5.994, 0.424, 19.22], [5.935, 1.476, 23.28], [9.435, 2.848, 24.751], [2.431, 8.1, 24.749], [5.934, 10.54, 24.806], [2.435, 10.542, 24.807], [4.183, 0.361, 22.988], [7.683, 2.883, 22.796], [0.53, 5.127, 20.02], [9.15, 5.536, 19.294], [7.699, 2.94, 20.586], [0.597, 3.102, 20.504], [4.183, 8.103, 20.734], [2.468, 6.875, 21.137], [8.968, 3.516, 15.099], [0.684, 9.389, 24.378], [7.685, 9.388, 24.376], [9.435, 10.538, 24.808], [6.952, 8.178, 16.307], [4.282, 6.794, 19.229], [5.992, 6.912, 21.16], [8.39, 8.381, 17.614], [9.45, 7.358, 20.851], [7.685, 0.359, 22.989], [2.544, 5.633, 19.29], [6.02, 5.526, 19.34], [9.433, 8.097, 24.746], [0.866, 8.228, 20.514], [7.805, 4.966, 20.618], [7.686, 4.142, 24.376], [6.018, 1.538, 21.131], [9.433, 5.291, 24.805], [4.091, 1.192, 19.23], [0.685, 4.14, 24.383], [2.288, 1.587, 21.165], [5.933, 2.851, 24.748], [7.471, 7.121, 19.067], [0.685, 0.357, 22.988], [0.686, 5.606, 22.99], [2.433, 2.85, 24.753], [9.436, 6.725, 23.276], [4.176, 8.136, 22.794], [9.422, 1.988, 21.198], [4.183, 5.61, 22.988], [1.611, 0.132, 17.206], [1.392, 7.344, 18.727], [5.555, 5.911, 15.74], [4.37, 8.559, 15.394], [8.092, 3.02, 17.137], [3.828, 6.704, 14.249], [4.523, 4.636, 18.046], [2.849, 3.234, 14.18], [6.396, 10.281, 14.666], [5.026, 4.484, 16.373], [1.918, 7.45, 15.97], [5.49, 10.204, 17.385], [0.111, 0.245, 16.388], [9.656, 6.823, 17.718], [1.846, 5.223, 17.423], [7.144, 1.962, 18.84], [3.605, 4.431, 15.238], [10.506, 5.672, 15.626], [5.714, 9.318, 15.938], [10.399, 2.095, 12.474], [1.181, 3.275, 14.756], [9.804, 9.226, 16.499], [10.299, 4.351, 14.597], [0.975, 6.61, 16.971], [9.594, 1.317, 17.101], [10.251, 4.875, 12.947], [7.411, 4.884, 18.018], [3.448, 1.811, 14.474]]}, "run_times": ["melt and quench of 2 cells with the learned potential PET-MAD, 64 runs (170 atoms): 2,615 to 6,395 s each on 4 vCPUs (AMD EPYC, Intel Xeon).", "r²SCAN relaxation, 128 runs (170 atoms): 99 to 728 s each on 16 vCPUs (AMD EPYC, Intel Xeon).", "HSE06 single point, 4 runs (170 atoms): 606 to 1,028 s each on 16 vCPUs (AMD EPYC, Intel Xeon)."]}